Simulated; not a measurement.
{"formula": "AuV2Te6", "space_group": "C2/m", "property": "plasma frequency and Fermi velocity", "method": {"name": "r²SCAN+rVV10", "program": "The DFT code and BoltzTraP2 26.3.1", "known_error": "In our tests on 28 metals, its plasma frequencies missed the measured ones by 13% in the median and were mostly too high, most of all in the magnets Fe and FeSn, at 1.7 and 2.6 times the measured."}, "notes": ["BoltzTraP2 interpolated the bands from 2521 irreducible k-points. The sums over the Fermi surface are at 300 K, without spin–orbit coupling. The plasma frequency is Drude's, unscreened. All electrons are taken to have one mean free path λ, which isn't calculated. Correlations that make electrons heavier are left out.", "These are the figures of the magnetic order that is given, and can change much with that order.", "The remaining notes are on the crystal's structure and ground state.", "r²SCAN+rVV10 can give a metal moments that are too large, or that the real one lacks, and can choose the wrong order."], "values": {"plasma_frequency_eV": 1.7, "rms_fermi_velocity_1e5_m_per_s": 2.75, "resistivity_times_mean_free_path_1e-16_ohm_m2": 50.9, "lowest_plasma_frequency_eV": 0.94, "highest_plasma_frequency_eV": 2.35, "resistivity_times_mean_free_path_along_best_axis_1e-16_ohm_m2": 27.1, "resistivity_times_mean_free_path_along_worst_axis_1e-16_ohm_m2": 142}, "structure": {"cell": {"a": 13.408, "b": 3.95, "c": 9.075, "beta": 97.59}, "sites": [["Au", "2a", 0, 0, 0], ["V", "4i", 0.2991, 0, 0.642], ["Te", "4i", 0.0569, 0, 0.2906], ["Te", "4i", 0.322, 0, 0.9512], ["Te", "4i", 0.3412, 0, 0.3666]], "relaxed_in": "r²SCAN+rVV10", "starting_structure": "a calculated one from the Alexandria database"}, "ground_state": {"method": "r²SCAN+rVV10", "program": "dft", "energy_above_hull_meV_per_atom": 62, "magnetic_order": "antiferromagnetic"}, "notes_on_the_results": {"notes": ["The plasma frequency is 2.35 eV along b, 1.53 at 3° from a and 0.94 at 3° from the normal to the ab plane, with a root mean square of 1.70. On their own k-mesh, these sums have 0.39 states per eV and atom at the Fermi level.", "The resistivity times λ is 27.1 × 10⁻¹⁶ Ω m² along b, 66.7 along a and 142 normal to the ab plane, with a harmonic mean of 50.9."]}, "run_times": {"this_property": ["r²SCAN+rVV10 single point with band energies, 16 runs (18 atoms, 216 k-points, spin-polarised): from 78 s (bands at 60 k-points) to 3.5 min (bands at 320 k-points) on 16 vCPUs (AMD EPYC), summing to 38 min.", "BoltzTraP2, band interpolation and Boltzmann transport, 5 runs (18 atoms, 22 bands): from 3 s (60 irreducible k-points) to 47 s (2,521 irreducible k-points) on 4 vCPUs (AMD EPYC), summing to 66 s.", "Together these used 10 vCPU-hours."]}}